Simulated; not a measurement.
{"series": "Core levels after adsorption of Hhfac on monoclinic HfO₂(-111)", "what_changes": "how the surface is ended", "about": "These values are gathered from the members' own records, and the series may have further members that aren't given here. A pair of members is compared in the methods that have both. The methods disagree on it if two put it in opposite orders, each by more than any stated margin, and it's otherwise too close to tell if one is within that margin. Signs are counted likewise. A percentage is null where the mean size is within the margin. Agreement between methods doesn't show that they're right.", "quantities": [{"quantity": "F 1s binding energy from the clean face's vacuum level, in eV", "methods_and_checks": ["Plane-wave PAW DFT in VASP 6.6.1, as the difference of total energies with and without a core hole, corrected on a surface for the hole's periodic images. Each functional takes the same structure, which r²SCAN+rVV10 in our DFT code relaxed, mostly from a learned potential's proposal. Each element's binding energies are tied to one measured line, so the functionals' agreement on their size shows little, and it's their changes between members that test them. The runs have a frozen core, and on our test molecules r²SCAN's 2p shifts of Al, Si, P and S were on average 6 to 7% larger than all-electron PySCF's, by up to 0.6 eV, and some metals' were off by as large a share or more. A small shift whose initial- and final-state parts nearly cancel can be off by a larger one. A member with unlike atoms of an element gives the sort that its note names. Unless the quantity names an element, that atom can be of another element from one member to the next, as the one that binds comes first. Outside metals each face has its own zero, its vacuum level, so a change of binding energy between faces includes that of their potentials, and spectra wouldn't show it as it stands. Members can differ in their site and coverage, and their own records have the known errors."], "members": [{"member": "bare monoclinic HfO₂(-111)", "note": "1s of F in Hhfac, bonded to C, and to Hf of the surface; its sort is unchecked against measurements", "r²SCAN": 692.95, "HSE06": 692.96, "PBEsol": 692.86}, {"member": "fluorinated monoclinic HfO₂(-111), with 18.3 F per nm²", "note": "1s of F in Hhfac, bonded to C; its sort is unchecked against measurements", "r²SCAN": 694.38, "HSE06": 694.44, "PBEsol": 694.29}, {"member": "hydroxylated monoclinic HfO₂(-111), with 2.3 terminal OH and 2.3 bridging OH per nm²", "note": "1s of F in Hhfac, bonded to C, and to Hf of the surface; its sort is unchecked against measurements", "r²SCAN": 693.04, "HSE06": 693.06, "PBEsol": 692.92}, {"member": "hydroxylated monoclinic HfO₂(-111), with 2.3 terminal OH, 2.3 bridging OH and 2.3 H₂O per nm²", "note": "1s of F in Hhfac, bonded to C; its sort is unchecked against measurements", "r²SCAN": 692.69, "HSE06": 692.71, "PBEsol": 692.61}], "agreement": {"margin": 0.1, "all methods": {"on_each_member's_sign": {"agree": 4, "disagree": 0}, "on_each_pair's_order": {"agree": 5, "disagree": 0, "too_close_to_tell": 1}}, "HSE06 against r²SCAN": {"on_each_member's_sign": {"agree": 4, "disagree": 0}, "on_each_pair's_order": {"agree": 5, "disagree": 0, "too_close_to_tell": 1}, "mean_difference": 0.0275, "mean_absolute_difference_as_percent_of_the_mean_size": 0.0, "mean_absolute_difference_in_changes_between_members_as_percent_of_their_mean_size": 2.9}, "PBEsol against r²SCAN": {"on_each_member's_sign": {"agree": 4, "disagree": 0}, "on_each_pair's_order": {"agree": 5, "disagree": 0, "too_close_to_tell": 1}, "mean_difference": -0.095, "mean_absolute_difference_as_percent_of_the_mean_size": 0.0, "mean_absolute_difference_in_changes_between_members_as_percent_of_their_mean_size": 2.3}}}, {"quantity": "shift from free Hhfac's F bonded to C, in eV", "methods_and_checks": ["Plane-wave PAW DFT in VASP 6.6.1, as the difference of total energies with and without a core hole, corrected on a surface for the hole's periodic images. Each functional takes the same structure, which r²SCAN+rVV10 in our DFT code relaxed, mostly from a learned potential's proposal. Each element's binding energies are tied to one measured line, so the functionals' agreement on their size shows little, and it's their changes between members that test them. The runs have a frozen core, and on our test molecules r²SCAN's 2p shifts of Al, Si, P and S were on average 6 to 7% larger than all-electron PySCF's, by up to 0.6 eV, and some metals' were off by as large a share or more. A small shift whose initial- and final-state parts nearly cancel can be off by a larger one. A member with unlike atoms of an element gives the sort that its note names. Unless the quantity names an element, that atom can be of another element from one member to the next, as the one that binds comes first. Outside metals each face has its own zero, its vacuum level, so a change of binding energy between faces includes that of their potentials, and spectra wouldn't show it as it stands. Members can differ in their site and coverage, and their own records have the known errors."], "members": [{"member": "bare monoclinic HfO₂(-111)", "note": "1s of F in Hhfac, bonded to C, and to Hf of the surface; counted from free Hhfac's F bonded to C (the one at 694.41 eV in r²SCAN, 1.32 Å from its heavy neighbour); its sort is unchecked against measurements", "r²SCAN": -1.46, "HSE06": -1.5, "PBEsol": -1.51}, {"member": "fluorinated monoclinic HfO₂(-111), with 18.3 F per nm²", "note": "1s of F in Hhfac, bonded to C; counted from free Hhfac's F bonded to C (the mean of 6 such atoms, at 694.49 eV in r²SCAN, which lie from 694.41 to 694.63); its sort is unchecked against measurements", "r²SCAN": -0.1, "HSE06": -0.09, "PBEsol": -0.16}, {"member": "hydroxylated monoclinic HfO₂(-111), with 2.3 terminal OH and 2.3 bridging OH per nm²", "note": "1s of F in Hhfac, bonded to C, and to Hf of the surface; counted from free Hhfac's F bonded to C (the one at 694.42 eV in r²SCAN, 1.35 Å from its heavy neighbour); its sort is unchecked against measurements", "r²SCAN": -1.38, "HSE06": -1.42, "PBEsol": -1.46}, {"member": "hydroxylated monoclinic HfO₂(-111), with 2.3 terminal OH, 2.3 bridging OH and 2.3 H₂O per nm²", "note": "1s of F in Hhfac, bonded to C; counted from free Hhfac's F bonded to C (the mean of 6 such atoms, at 694.49 eV in r²SCAN, which lie from 694.41 to 694.63); its sort is unchecked against measurements", "r²SCAN": -1.8, "HSE06": -1.82, "PBEsol": -1.83}], "agreement": {"margin": 0.1, "all methods": {"on_each_member's_sign": {"agree": 3, "disagree": 0, "too_close_to_tell": 1}, "on_each_pair's_order": {"agree": 5, "disagree": 0, "too_close_to_tell": 1}}, "HSE06 against r²SCAN": {"on_each_member's_sign": {"agree": 3, "disagree": 0, "too_close_to_tell": 1}, "on_each_pair's_order": {"agree": 5, "disagree": 0, "too_close_to_tell": 1}, "mean_difference": -0.0225, "mean_absolute_difference_as_percent_of_the_mean_size": 2.3, "mean_absolute_difference_in_changes_between_members_as_percent_of_their_mean_size": 3.3}, "PBEsol against r²SCAN": {"on_each_member's_sign": {"agree": 3, "disagree": 0, "too_close_to_tell": 1}, "on_each_pair's_order": {"agree": 5, "disagree": 0, "too_close_to_tell": 1}, "mean_difference": -0.055, "mean_absolute_difference_as_percent_of_the_mean_size": 4.6, "mean_absolute_difference_in_changes_between_members_as_percent_of_their_mean_size": 3.1}}}, {"quantity": "O 1s binding energy from the clean face's vacuum level, in eV", "methods_and_checks": ["Plane-wave PAW DFT in VASP 6.6.1, as the difference of total energies with and without a core hole, corrected on a surface for the hole's periodic images. Each functional takes the same structure, which r²SCAN+rVV10 in our DFT code relaxed, mostly from a learned potential's proposal. Each element's binding energies are tied to one measured line, so the functionals' agreement on their size shows little, and it's their changes between members that test them. The runs have a frozen core, and on our test molecules r²SCAN's 2p shifts of Al, Si, P and S were on average 6 to 7% larger than all-electron PySCF's, by up to 0.6 eV, and some metals' were off by as large a share or more. A small shift whose initial- and final-state parts nearly cancel can be off by a larger one. A member with unlike atoms of an element gives the sort that its note names. Unless the quantity names an element, that atom can be of another element from one member to the next, as the one that binds comes first. Outside metals each face has its own zero, its vacuum level, so a change of binding energy between faces includes that of their potentials, and spectra wouldn't show it as it stands. Members can differ in their site and coverage, and their own records have the known errors."], "members": [{"member": "bare monoclinic HfO₂(-111)", "note": "1s of O in Hhfac, bonded to C, and to Hf of the surface; its sort is unchecked against measurements", "r²SCAN": 536.86, "HSE06": 536.79, "PBEsol": 536.9}, {"member": "fluorinated monoclinic HfO₂(-111), with 18.3 F per nm²", "note": "1s of O in Hhfac, bonded to C, and to Hf of the surface; its sort is unchecked against measurements", "r²SCAN": 539.1, "HSE06": 539.11, "PBEsol": 539.03}, {"member": "hydroxylated monoclinic HfO₂(-111), with 2.3 terminal OH and 2.3 bridging OH per nm²", "note": "1s of O in Hhfac, bonded to C, and to Hf of the surface; its sort is unchecked against measurements", "r²SCAN": 536.82, "HSE06": 536.75, "PBEsol": 536.83}, {"member": "hydroxylated monoclinic HfO₂(-111), with 2.3 terminal OH, 2.3 bridging OH and 2.3 H₂O per nm²", "note": "1s of O in Hhfac, bonded to H and C; its sort is unchecked against measurements", "r²SCAN": 537.59, "HSE06": 537.61, "PBEsol": 537.58}]}, {"quantity": "shift from free Hhfac's O bonded to C, in eV", "methods_and_checks": ["Plane-wave PAW DFT in VASP 6.6.1, as the difference of total energies with and without a core hole, corrected on a surface for the hole's periodic images. Each functional takes the same structure, which r²SCAN+rVV10 in our DFT code relaxed, mostly from a learned potential's proposal. Each element's binding energies are tied to one measured line, so the functionals' agreement on their size shows little, and it's their changes between members that test them. The runs have a frozen core, and on our test molecules r²SCAN's 2p shifts of Al, Si, P and S were on average 6 to 7% larger than all-electron PySCF's, by up to 0.6 eV, and some metals' were off by as large a share or more. A small shift whose initial- and final-state parts nearly cancel can be off by a larger one. A member with unlike atoms of an element gives the sort that its note names. Unless the quantity names an element, that atom can be of another element from one member to the next, as the one that binds comes first. Outside metals each face has its own zero, its vacuum level, so a change of binding energy between faces includes that of their potentials, and spectra wouldn't show it as it stands. Members can differ in their site and coverage, and their own records have the known errors."], "members": [{"member": "bare monoclinic HfO₂(-111)", "note": "1s of O in Hhfac, bonded to C, and to Hf of the surface; counted from free Hhfac's O bonded to C; its sort is unchecked against measurements", "r²SCAN": -2.05, "HSE06": -2.13, "PBEsol": -2.04}, {"member": "fluorinated monoclinic HfO₂(-111), with 18.3 F per nm²", "note": "1s of O in Hhfac, bonded to C, and to Hf of the surface; counted from free Hhfac's O bonded to C; its sort is unchecked against measurements", "r²SCAN": 0.19, "HSE06": 0.2, "PBEsol": 0.09}, {"member": "hydroxylated monoclinic HfO₂(-111), with 2.3 terminal OH and 2.3 bridging OH per nm²", "note": "1s of O in Hhfac, bonded to C, and to Hf of the surface; counted from free Hhfac's O bonded to C; its sort is unchecked against measurements", "r²SCAN": -2.09, "HSE06": -2.16, "PBEsol": -2.11}, {"member": "hydroxylated monoclinic HfO₂(-111), with 2.3 terminal OH, 2.3 bridging OH and 2.3 H₂O per nm²", "note": "1s of O in Hhfac, bonded to C; counted from free Hhfac's O bonded to C; its sort is unchecked against measurements", "r²SCAN": -2.53, "HSE06": -2.6, "PBEsol": -2.53}], "agreement": {"margin": 0.1, "all methods": {"on_each_member's_sign": {"agree": 3, "disagree": 0, "too_close_to_tell": 1}, "on_each_pair's_order": {"agree": 5, "disagree": 0, "too_close_to_tell": 1}}, "HSE06 against r²SCAN": {"on_each_member's_sign": {"agree": 4, "disagree": 0}, "on_each_pair's_order": {"agree": 5, "disagree": 0, "too_close_to_tell": 1}, "mean_difference": -0.0525, "mean_absolute_difference_as_percent_of_the_mean_size": 3.4, "mean_absolute_difference_in_changes_between_members_as_percent_of_their_mean_size": 3.3}, "PBEsol against r²SCAN": {"on_each_member's_sign": {"agree": 3, "disagree": 0, "too_close_to_tell": 1}, "on_each_pair's_order": {"agree": 5, "disagree": 0, "too_close_to_tell": 1}, "mean_difference": -0.0275, "mean_absolute_difference_as_percent_of_the_mean_size": 1.9, "mean_absolute_difference_in_changes_between_members_as_percent_of_their_mean_size": 4.3}}}, {"quantity": "C 1s binding energy from the clean face's vacuum level, in eV", "methods_and_checks": ["Plane-wave PAW DFT in VASP 6.6.1, as the difference of total energies with and without a core hole, corrected on a surface for the hole's periodic images. Each functional takes the same structure, which r²SCAN+rVV10 in our DFT code relaxed, mostly from a learned potential's proposal. Each element's binding energies are tied to one measured line, so the functionals' agreement on their size shows little, and it's their changes between members that test them. The runs have a frozen core, and on our test molecules r²SCAN's 2p shifts of Al, Si, P and S were on average 6 to 7% larger than all-electron PySCF's, by up to 0.6 eV, and some metals' were off by as large a share or more. A small shift whose initial- and final-state parts nearly cancel can be off by a larger one. A member with unlike atoms of an element gives the sort that its note names. Unless the quantity names an element, that atom can be of another element from one member to the next, as the one that binds comes first. Outside metals each face has its own zero, its vacuum level, so a change of binding energy between faces includes that of their potentials, and spectra wouldn't show it as it stands. Members can differ in their site and coverage, and their own records have the known errors."], "members": [{"member": "bare monoclinic HfO₂(-111)", "note": "1s of C in Hhfac, bonded to O and 2 C, and to O of the surface; its sort is unchecked against measurements", "r²SCAN": 294.23, "HSE06": 294.45, "PBEsol": 294.13}, {"member": "fluorinated monoclinic HfO₂(-111), with 18.3 F per nm²", "note": "1s of C in Hhfac, bonded to O and 2 C; its sort is unchecked against measurements", "r²SCAN": 294.42, "HSE06": 294.64, "PBEsol": 294.27}, {"member": "hydroxylated monoclinic HfO₂(-111), with 2.3 terminal OH and 2.3 bridging OH per nm²", "note": "1s of C in Hhfac, bonded to O and 2 C, and to O of the surface; its sort is unchecked against measurements", "r²SCAN": 294.12, "HSE06": 294.3, "PBEsol": 294.01}, {"member": "hydroxylated monoclinic HfO₂(-111), with 2.3 terminal OH, 2.3 bridging OH and 2.3 H₂O per nm²", "note": "1s of C in Hhfac, bonded to O and 2 C, and to O of the surface; its sort is unchecked against measurements", "r²SCAN": 293.42, "HSE06": 293.59, "PBEsol": 293.33}], "agreement": {"margin": 0.1, "all methods": {"on_each_member's_sign": {"agree": 4, "disagree": 0}, "on_each_pair's_order": {"agree": 6, "disagree": 0}}, "HSE06 against r²SCAN": {"on_each_member's_sign": {"agree": 4, "disagree": 0}, "on_each_pair's_order": {"agree": 6, "disagree": 0}, "mean_difference": 0.197, "mean_absolute_difference_as_percent_of_the_mean_size": 0.1, "mean_absolute_difference_in_changes_between_members_as_percent_of_their_mean_size": 6.1}, "PBEsol against r²SCAN": {"on_each_member's_sign": {"agree": 4, "disagree": 0}, "on_each_pair's_order": {"agree": 6, "disagree": 0}, "mean_difference": -0.113, "mean_absolute_difference_as_percent_of_the_mean_size": 0.0, "mean_absolute_difference_in_changes_between_members_as_percent_of_their_mean_size": 6.1}}}, {"quantity": "shift from free Hhfac's C bonded to O and 2 C, in eV", "methods_and_checks": ["Plane-wave PAW DFT in VASP 6.6.1, as the difference of total energies with and without a core hole, corrected on a surface for the hole's periodic images. Each functional takes the same structure, which r²SCAN+rVV10 in our DFT code relaxed, mostly from a learned potential's proposal. Each element's binding energies are tied to one measured line, so the functionals' agreement on their size shows little, and it's their changes between members that test them. The runs have a frozen core, and on our test molecules r²SCAN's 2p shifts of Al, Si, P and S were on average 6 to 7% larger than all-electron PySCF's, by up to 0.6 eV, and some metals' were off by as large a share or more. A small shift whose initial- and final-state parts nearly cancel can be off by a larger one. A member with unlike atoms of an element gives the sort that its note names. Unless the quantity names an element, that atom can be of another element from one member to the next, as the one that binds comes first. Outside metals each face has its own zero, its vacuum level, so a change of binding energy between faces includes that of their potentials, and spectra wouldn't show it as it stands. Members can differ in their site and coverage, and their own records have the known errors."], "members": [{"member": "bare monoclinic HfO₂(-111)", "note": "1s of C in Hhfac, bonded to O and 2 C, and to O of the surface; counted from free Hhfac's C bonded to O and 2 C (the one at 294.33 eV in r²SCAN, 1.31, 1.36 and 1.52 Å from its heavy neighbours); its sort is unchecked against measurements", "r²SCAN": -0.09, "HSE06": -0.03, "PBEsol": -0.13}, {"member": "fluorinated monoclinic HfO₂(-111), with 18.3 F per nm²", "note": "1s of C in Hhfac, bonded to O and 2 C; counted from free Hhfac's C bonded to O and 2 C (the one at 294.33 eV in r²SCAN, 1.31, 1.36 and 1.52 Å from its heavy neighbours); its sort is unchecked against measurements. Of its like atoms that share a line, only the one with the hole gives the shift. They differ in the gas, so a step to another member can include a change of atom.", "r²SCAN": 0.09, "HSE06": 0.16, "PBEsol": 0.0}, {"member": "hydroxylated monoclinic HfO₂(-111), with 2.3 terminal OH and 2.3 bridging OH per nm²", "note": "1s of C in Hhfac, bonded to O and 2 C, and to O of the surface; counted from free Hhfac's C bonded to O and 2 C (the one at 294.33 eV in r²SCAN, 1.31, 1.36 and 1.52 Å from its heavy neighbours); its sort is unchecked against measurements", "r²SCAN": -0.21, "HSE06": -0.18, "PBEsol": -0.25}, {"member": "hydroxylated monoclinic HfO₂(-111), with 2.3 terminal OH, 2.3 bridging OH and 2.3 H₂O per nm²", "note": "1s of C in Hhfac, bonded to O and 2 C, and to O of the surface; counted from free Hhfac's C bonded to O and 2 C (the one at 294.33 eV in r²SCAN, 1.31, 1.36 and 1.52 Å from its heavy neighbours); its sort is unchecked against measurements", "r²SCAN": -0.91, "HSE06": -0.9, "PBEsol": -0.93}], "agreement": {"margin": 0.1, "all methods": {"on_each_member's_sign": {"agree": 2, "disagree": 0, "too_close_to_tell": 2}, "on_each_pair's_order": {"agree": 6, "disagree": 0}}, "HSE06 against r²SCAN": {"on_each_member's_sign": {"agree": 2, "disagree": 0, "too_close_to_tell": 2}, "on_each_pair's_order": {"agree": 6, "disagree": 0}, "mean_difference": 0.0425, "mean_absolute_difference_as_percent_of_the_mean_size": 13.1, "mean_absolute_difference_in_changes_between_members_as_percent_of_their_mean_size": 6.7}, "PBEsol against r²SCAN": {"on_each_member's_sign": {"agree": 2, "disagree": 0, "too_close_to_tell": 2}, "on_each_pair's_order": {"agree": 6, "disagree": 0}, "mean_difference": -0.0475, "mean_absolute_difference_as_percent_of_the_mean_size": 14.6, "mean_absolute_difference_in_changes_between_members_as_percent_of_their_mean_size": 6.7}}}, {"quantity": "shift from free Hhfac's O bonded to H and C, in eV", "methods_and_checks": ["Plane-wave PAW DFT in VASP 6.6.1, as the difference of total energies with and without a core hole, corrected on a surface for the hole's periodic images. Each functional takes the same structure, which r²SCAN+rVV10 in our DFT code relaxed, mostly from a learned potential's proposal. Each element's binding energies are tied to one measured line, so the functionals' agreement on their size shows little, and it's their changes between members that test them. The runs have a frozen core, and on our test molecules r²SCAN's 2p shifts of Al, Si, P and S were on average 6 to 7% larger than all-electron PySCF's, by up to 0.6 eV, and some metals' were off by as large a share or more. A small shift whose initial- and final-state parts nearly cancel can be off by a larger one. A member with unlike atoms of an element gives the sort that its note names. Unless the quantity names an element, that atom can be of another element from one member to the next, as the one that binds comes first. Outside metals each face has its own zero, its vacuum level, so a change of binding energy between faces includes that of their potentials, and spectra wouldn't show it as it stands. Members can differ in their site and coverage, and their own records have the known errors."], "members": [{"member": "bare monoclinic HfO₂(-111)", "note": "1s of O in Hhfac, bonded to H and C, and to Hf of the surface; counted from free Hhfac's O bonded to H and C; its sort is unchecked against measurements", "r²SCAN": -1.29, "HSE06": -1.22, "PBEsol": -1.29}, {"member": "fluorinated monoclinic HfO₂(-111), with 18.3 F per nm²", "note": "1s of O in Hhfac, bonded to H and C; counted from free Hhfac's O bonded to H and C; its sort is unchecked against measurements", "r²SCAN": 0.15, "HSE06": 0.17, "PBEsol": 0.07}, {"member": "hydroxylated monoclinic HfO₂(-111), with 2.3 terminal OH and 2.3 bridging OH per nm²", "note": "1s of O in Hhfac, bonded to H and C; counted from free Hhfac's O bonded to H and C; its sort is unchecked against measurements", "r²SCAN": -1.68, "HSE06": -1.63, "PBEsol": -1.67}, {"member": "hydroxylated monoclinic HfO₂(-111), with 2.3 terminal OH, 2.3 bridging OH and 2.3 H₂O per nm²", "note": "1s of O in Hhfac, bonded to H and C; counted from free Hhfac's O bonded to H and C; its sort is unchecked against measurements", "r²SCAN": -2.84, "HSE06": -2.8, "PBEsol": -2.82}], "agreement": {"margin": 0.1, "all methods": {"on_each_member's_sign": {"agree": 3, "disagree": 0, "too_close_to_tell": 1}, "on_each_pair's_order": {"agree": 6, "disagree": 0}}, "HSE06 against r²SCAN": {"on_each_member's_sign": {"agree": 4, "disagree": 0}, "on_each_pair's_order": {"agree": 6, "disagree": 0}, "mean_difference": 0.045, "mean_absolute_difference_as_percent_of_the_mean_size": 3.0, "mean_absolute_difference_in_changes_between_members_as_percent_of_their_mean_size": 1.7}, "PBEsol against r²SCAN": {"on_each_member's_sign": {"agree": 3, "disagree": 0, "too_close_to_tell": 1}, "on_each_pair's_order": {"agree": 6, "disagree": 0}, "mean_difference": -0.0125, "mean_absolute_difference_as_percent_of_the_mean_size": 1.8, "mean_absolute_difference_in_changes_between_members_as_percent_of_their_mean_size": 3.3}}}, {"quantity": "shift from free Hhfac's C bonded to 3 F and C, in eV", "methods_and_checks": ["Plane-wave PAW DFT in VASP 6.6.1, as the difference of total energies with and without a core hole, corrected on a surface for the hole's periodic images. Each functional takes the same structure, which r²SCAN+rVV10 in our DFT code relaxed, mostly from a learned potential's proposal. Each element's binding energies are tied to one measured line, so the functionals' agreement on their size shows little, and it's their changes between members that test them. The runs have a frozen core, and on our test molecules r²SCAN's 2p shifts of Al, Si, P and S were on average 6 to 7% larger than all-electron PySCF's, by up to 0.6 eV, and some metals' were off by as large a share or more. A small shift whose initial- and final-state parts nearly cancel can be off by a larger one. A member with unlike atoms of an element gives the sort that its note names. Unless the quantity names an element, that atom can be of another element from one member to the next, as the one that binds comes first. Outside metals each face has its own zero, its vacuum level, so a change of binding energy between faces includes that of their potentials, and spectra wouldn't show it as it stands. Members can differ in their site and coverage, and their own records have the known errors."], "members": [{"member": "bare monoclinic HfO₂(-111)", "note": "1s of C in Hhfac, bonded to 3 F and C; counted from free Hhfac's C bonded to 3 F and C (the one at 299.11 eV in r²SCAN, 1.34, 1.34, 1.34 and 1.52 Å from its heavy neighbours); its sort is unchecked against measurements. Of its like atoms that share a line, only the one with the hole gives the shift. They differ in the gas, so a step to another member can include a change of atom.", "r²SCAN": -1.5, "HSE06": -1.48, "PBEsol": -1.49}, {"member": "fluorinated monoclinic HfO₂(-111), with 18.3 F per nm²", "note": "1s of C in Hhfac, bonded to 3 F and C; counted from free Hhfac's C bonded to 3 F and C (the one at 298.76 eV in r²SCAN, 1.32, 1.34, 1.35 and 1.54 Å from its heavy neighbours); its sort is unchecked against measurements. Of its like atoms that share a line, only the one with the hole gives the shift. They differ in the gas, so a step to another member can include a change of atom.", "r²SCAN": -0.08, "HSE06": -0.07, "PBEsol": -0.16}, {"member": "hydroxylated monoclinic HfO₂(-111), with 2.3 terminal OH and 2.3 bridging OH per nm²", "note": "1s of C in Hhfac, bonded to 3 F and C; counted from free Hhfac's C bonded to 3 F and C (the one at 299.11 eV in r²SCAN, 1.34, 1.34, 1.34 and 1.52 Å from its heavy neighbours); its sort is unchecked against measurements. Of its like atoms that share a line, only the one with the hole gives the shift. They differ in the gas, so a step to another member can include a change of atom.", "r²SCAN": -1.6, "HSE06": -1.58, "PBEsol": -1.6}, {"member": "hydroxylated monoclinic HfO₂(-111), with 2.3 terminal OH, 2.3 bridging OH and 2.3 H₂O per nm²", "note": "1s of C in Hhfac, bonded to 3 F and C; counted from free Hhfac's C bonded to 3 F and C (the one at 299.11 eV in r²SCAN, 1.34, 1.34, 1.34 and 1.52 Å from its heavy neighbours); its sort is unchecked against measurements. Of its like atoms that share a line, only the one with the hole gives the shift. They differ in the gas, so a step to another member can include a change of atom.", "r²SCAN": -2.31, "HSE06": -2.31, "PBEsol": -2.31}], "agreement": {"margin": 0.1, "all methods": {"on_each_member's_sign": {"agree": 3, "disagree": 0, "too_close_to_tell": 1}, "on_each_pair's_order": {"agree": 5, "disagree": 0, "too_close_to_tell": 1}}, "HSE06 against r²SCAN": {"on_each_member's_sign": {"agree": 3, "disagree": 0, "too_close_to_tell": 1}, "on_each_pair's_order": {"agree": 5, "disagree": 0, "too_close_to_tell": 1}, "mean_difference": 0.0125, "mean_absolute_difference_as_percent_of_the_mean_size": 0.9, "mean_absolute_difference_in_changes_between_members_as_percent_of_their_mean_size": 1.0}, "PBEsol against r²SCAN": {"on_each_member's_sign": {"agree": 3, "disagree": 0, "too_close_to_tell": 1}, "on_each_pair's_order": {"agree": 5, "disagree": 0, "too_close_to_tell": 1}, "mean_difference": -0.0175, "mean_absolute_difference_as_percent_of_the_mean_size": 1.6, "mean_absolute_difference_in_changes_between_members_as_percent_of_their_mean_size": 4.0}}}, {"quantity": "shift from free Hhfac's C bonded to H and 2 C, in eV", "methods_and_checks": ["Plane-wave PAW DFT in VASP 6.6.1, as the difference of total energies with and without a core hole, corrected on a surface for the hole's periodic images. Each functional takes the same structure, which r²SCAN+rVV10 in our DFT code relaxed, mostly from a learned potential's proposal. Each element's binding energies are tied to one measured line, so the functionals' agreement on their size shows little, and it's their changes between members that test them. The runs have a frozen core, and on our test molecules r²SCAN's 2p shifts of Al, Si, P and S were on average 6 to 7% larger than all-electron PySCF's, by up to 0.6 eV, and some metals' were off by as large a share or more. A small shift whose initial- and final-state parts nearly cancel can be off by a larger one. A member with unlike atoms of an element gives the sort that its note names. Unless the quantity names an element, that atom can be of another element from one member to the next, as the one that binds comes first. Outside metals each face has its own zero, its vacuum level, so a change of binding energy between faces includes that of their potentials, and spectra wouldn't show it as it stands. Members can differ in their site and coverage, and their own records have the known errors."], "members": [{"member": "bare monoclinic HfO₂(-111)", "note": "1s of C in Hhfac, bonded to H and 2 C; counted from free Hhfac's C bonded to H and 2 C; its sort is unchecked against measurements", "r²SCAN": -2.08, "HSE06": -2.07, "PBEsol": -2.05}, {"member": "fluorinated monoclinic HfO₂(-111), with 18.3 F per nm²", "note": "1s of C in Hhfac, bonded to H and 2 C; counted from free Hhfac's C bonded to H and 2 C; its sort is unchecked against measurements", "r²SCAN": -0.02, "HSE06": 0.0, "PBEsol": -0.09}, {"member": "hydroxylated monoclinic HfO₂(-111), with 2.3 terminal OH and 2.3 bridging OH per nm²", "note": "1s of C in Hhfac, bonded to H and 2 C; counted from free Hhfac's C bonded to H and 2 C; its sort is unchecked against measurements", "r²SCAN": -2.14, "HSE06": -2.11, "PBEsol": -2.13}, {"member": "hydroxylated monoclinic HfO₂(-111), with 2.3 terminal OH, 2.3 bridging OH and 2.3 H₂O per nm²", "note": "1s of C in Hhfac, bonded to H and 2 C, and to Hf of the surface; counted from free Hhfac's C bonded to H and 2 C; its sort is unchecked against measurements", "r²SCAN": -2.73, "HSE06": -2.72, "PBEsol": -2.68}], "agreement": {"margin": 0.1, "all methods": {"on_each_member's_sign": {"agree": 3, "disagree": 0, "too_close_to_tell": 1}, "on_each_pair's_order": {"agree": 5, "disagree": 0, "too_close_to_tell": 1}}, "HSE06 against r²SCAN": {"on_each_member's_sign": {"agree": 3, "disagree": 0, "too_close_to_tell": 1}, "on_each_pair's_order": {"agree": 5, "disagree": 0, "too_close_to_tell": 1}, "mean_difference": 0.0175, "mean_absolute_difference_as_percent_of_the_mean_size": 1.0, "mean_absolute_difference_in_changes_between_members_as_percent_of_their_mean_size": 0.9}, "PBEsol against r²SCAN": {"on_each_member's_sign": {"agree": 3, "disagree": 0, "too_close_to_tell": 1}, "on_each_pair's_order": {"agree": 5, "disagree": 0, "too_close_to_tell": 1}, "mean_difference": 0.005, "mean_absolute_difference_as_percent_of_the_mean_size": 2.3, "mean_absolute_difference_in_changes_between_members_as_percent_of_their_mean_size": 4.6}}}, {"quantity": "shift from the substrate's own line, of a surface atom that the species has changed, in eV", "methods_and_checks": ["Plane-wave PAW DFT in VASP 6.6.1, as the difference of total energies with and without a core hole, corrected on a surface for the hole's periodic images. Each functional takes the same structure, which r²SCAN+rVV10 in our DFT code relaxed, mostly from a learned potential's proposal. Each element's binding energies are tied to one measured line, so the functionals' agreement on their size shows little, and it's their changes between members that test them. The runs have a frozen core, and on our test molecules r²SCAN's 2p shifts of Al, Si, P and S were on average 6 to 7% larger than all-electron PySCF's, by up to 0.6 eV, and some metals' were off by as large a share or more. A small shift whose initial- and final-state parts nearly cancel can be off by a larger one. A member with unlike atoms of an element gives the sort that its note names. Unless the quantity names an element, that atom can be of another element from one member to the next, as the one that binds comes first. Outside metals each face has its own zero, its vacuum level, so a change of binding energy between faces includes that of their potentials, and spectra wouldn't show it as it stands. Members can differ in their site and coverage, and their own records have the known errors."], "members": [{"member": "bare monoclinic HfO₂(-111)", "note": "4f7/2 of surface Hf bonded to 6 O, and to O of the species; its sort is unchecked against measurements", "r²SCAN": -0.06, "HSE06": -0.05, "PBEsol": -0.07}, {"member": "fluorinated monoclinic HfO₂(-111), with 18.3 F per nm²", "note": "4f7/2 of surface Hf bonded to 3 O and 4 F, and to O of the species; its sort is unchecked against measurements", "r²SCAN": 1.1, "HSE06": 1.16, "PBEsol": 1.04}, {"member": "hydroxylated monoclinic HfO₂(-111), with 2.3 terminal OH and 2.3 bridging OH per nm²", "note": "4f7/2 of surface Hf bonded to 6 O, and to O of the species; its sort is unchecked against measurements", "r²SCAN": 0.06, "HSE06": 0.07, "PBEsol": 0.04}, {"member": "hydroxylated monoclinic HfO₂(-111), with 2.3 terminal OH, 2.3 bridging OH and 2.3 H₂O per nm²", "note": "4f7/2 of surface Hf bonded to 6 O, and to C of the species; its sort is unchecked against measurements", "r²SCAN": 0.09, "HSE06": 0.11, "PBEsol": 0.09}], "agreement": {"margin": 0.1, "all methods": {"on_each_member's_sign": {"agree": 1, "disagree": 0, "too_close_to_tell": 3}, "on_each_pair's_order": {"agree": 5, "disagree": 0, "too_close_to_tell": 1}}, "HSE06 against r²SCAN": {"on_each_member's_sign": {"agree": 1, "disagree": 0, "too_close_to_tell": 3}, "on_each_pair's_order": {"agree": 5, "disagree": 0, "too_close_to_tell": 1}, "mean_difference": 0.025, "mean_absolute_difference_as_percent_of_the_mean_size": 7.6, "mean_absolute_difference_in_changes_between_members_as_percent_of_their_mean_size": 4.6}, "PBEsol against r²SCAN": {"on_each_member's_sign": {"agree": 1, "disagree": 0, "too_close_to_tell": 3}, "on_each_pair's_order": {"agree": 5, "disagree": 0, "too_close_to_tell": 1}, "mean_difference": -0.0225, "mean_absolute_difference_as_percent_of_the_mean_size": 6.9, "mean_absolute_difference_in_changes_between_members_as_percent_of_their_mean_size": 5.4}}}]}